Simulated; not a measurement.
{"formula": "Sr2FeZrO6", "space_group": "Fm-3m", "property": "magnetocrystalline anisotropy and orbital moments", "method": {"name": "r²SCAN with spin–orbit coupling, by second variation with a local stand-in for r²SCAN's exchange–correlation kernel in the spins' response", "program": "dft", "known_error": "On 20 ferromagnetic metals in our tests, given their measured structures and orders, it had the measured easy direction for 15 and the anisotropy constant within a factor of two for 10, but another order can reverse its sign."}, "notes": ["The finest k-mesh has 1,960 points, with 143 empty bands and a smearing of 0.1 eV.", "The remaining notes are on the crystal's structure and ground state.", "r²SCAN+U can choose the wrong magnetic order, or give one to a crystal that really has none."], "caution": "The crystal's structure or ground state is in some doubt; see the notes after the results.", "structure": {"cell": {"a": 7.987}, "sites": [["Sr", "8c", 0.25, 0.25, 0.25], ["Fe", "4a", 0, 0, 0], ["Zr", "4b", 0.5, 0.5, 0.5], ["O", "24e", 0.2422, 0, 0]], "relaxed_in": "r²SCAN+U (U = 2.5 eV on Fe)", "starting_structure": "a calculated one from the Materials Project"}, "values": {"anisotropy_constant_MJ_per_m3": null}, "ground_state": {"method": "r²SCAN+U", "program": "dft", "energy_above_hull_meV_per_atom": 53, "magnetic_order": "antiferromagnetic"}, "notes_on_the_results": {"notes": ["None of the figures below is given as a value, since it is an oxide or a halide that comes out as a metal, which is often false and then spoils the anisotropy.", "Spin–orbit coupling is added to the collinear state by second variation. In r²SCAN the spin moments within atomic spheres are Fe ±3.32, O ±0.04 μB. This calculation leaves out the U, so its moments and gap differ from the ground state's.", "The easy axis comes out as c. Spins at right angles to it, along a, cost 0.060 meV per magnetic atom more, so K = 0.075 MJ/m³, to within about 0.037 from the k-points and their smearing. The order has less symmetry than the crystal, and this is for the domain whose spins are reversed by the shortest step along [011] and kept by that along [110].", "Orbital moments within atomic spheres, in second variation, with the spins along c and then along a, and positive where parallel to the atom's spin: Fe 0.005 and 0.005 μB.", "In the calculated order, spins are opposed in 2/3 of the Fe–Fe pairs at 5.65 Å and in none at 7.99 Å. The real crystal's pattern can be another.", "The remaining notes are on the crystal's structure and ground state.", "The Fe ions lie on a symmetry axis and, by a rough count from the net moment, may have their d level partly filled, and no run started from a Jahn–Teller distortion that alternates from ion to ion. So r²SCAN+U could have missed a gap that needs such a distortion, or an order of the orbitals or charges.", "The crystal comes out as a metal with its U, which suits insulators: a U favours moments, and an order of charges or orbitals that would open a gap can be missed."]}, "run_times": {"this_property": ["r²SCAN single point with force-theorem magnetic anisotropy, 2 runs (20 atoms, 245 k-points, spin-polarised): 47 s and 3.0 min (1,960-point k-mesh for the non-self-consistent bands) on 16 vCPUs (AMD EPYC).", "pymatgen, Ewald sums of magnetic dipoles: 1 s on 4 vCPUs (AMD EPYC).", "Together these used 61 vCPU-minutes."]}}